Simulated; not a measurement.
{"formula": "Ta3Nb", "space_group": "Fm-3m", "property": "relaxed structure and formation energy", "method": {"name": "r²SCAN", "program": "dft", "known_error": "On alloys and other crystals with few anions or none in our tests, it missed measured formation enthalpies by 0.05 eV per atom and volumes by 1.5% on average. Its competing phases and elements may have used one too. Put on one zero, their energies agreed within 0.13 meV per atom in nine of ten, but about one magnetic run in fifty ended in another state."}, "notes": ["A learned potential took the relaxation's first steps, and DFT finished it. No distortion of lower symmetry was looked for, except any that an order of spins or orbitals brings, so the crystal may be unstable against one.", "The values with spin–orbit coupling rest on a further run, with no atom moved. All the others leave it out.", "The hull is built from a list of measured and predicted phases of these elements, in the same method. Most of those were relaxed by a learned potential and then loosely by DFT, which in a few left the potential's cell as it was.", "In our tests the cohesive energies of 22 transition metals missed by 0.4 eV per atom on average, and a compound carries its elements' errors in proportion.", "The states at the Fermi level are averaged over about 0.1 eV.", "A label such as Ta1 counts that element's sites, in the structure's order.", "The formation energy is relative to bcc Ta and bcc Nb.", "Our list of phases has no other structure of this formula, so none was compared."], "values": {"formation_energy_eV_per_atom": 0.003, "energy_above_hull_meV_per_atom": 10, "cohesive_energy_eV_per_atom": 7.57, "band_gap_eV": 0.0, "states_at_fermi_level_per_eV_per_atom": 1.27, "unenhanced_sommerfeld_coefficient_mJ_per_K2_per_mol_of_atoms": 3.0, "density_g_per_cm3": 14.62, "volume_Å3_per_atom": 18.05, "magnetic_order": "none", "formation_energy_with_spin_orbit_eV_per_atom": 0.002, "band_gap_with_spin_orbit_eV": 0.0, "states_at_fermi_level_with_spin_orbit_per_eV_per_atom": 1.31, "dimensions_of_bonding": 3, "is_polar": false, "nearest_neighbours_Å": {"Ta–Nb": 2.86, "Ta–Ta": 2.86}, "neighbours": {"Ta1": "8 Ta at 2.86 Å and 6 Nb at 3.30 Å", "Ta2": "4 Nb at 2.86 Å and 10 Ta (4 at 2.86 and 6 at 3.30 Å)", "Nb": "14 Ta (8 at 2.86 and 6 at 3.30 Å)"}, "lowest_mixture_of_other_formulas": [{"formula": "Ta", "space_group": "P-42_1m", "share_of_atoms": 0.583, "formation_energy_eV_per_atom": -0.01, "lies_below_the_elements_reference": true, "structure_is_from": "the Materials Project"}, {"formula": "Ta2Nb3", "space_group": "C2/m", "share_of_atoms": 0.417, "formation_energy_eV_per_atom": -0.005, "structure_is_by_analogy": true}], "energy_above_that_mixture_meV_per_atom": 10}, "structure": {"cell": {"a": 6.61}, "sites": [["Ta", "4a", 0, 0, 0], ["Ta", "8c", 0.25, 0.25, 0.25], ["Nb", "4b", 0.5, 0.5, 0.5]], "relaxed_in": "r²SCAN", "before_relaxation": {"source": "a calculated one from the Open Quantum Materials Database", "space_group": "Fm-3m", "cell": {"a": 6.63}, "sites": [["Ta", "4a", 0, 0, 0], ["Ta", "8c", 0.25, 0.25, 0.25], ["Nb", "4b", 0.5, 0.5, 0.5]]}}, "notes_on_the_results": {"notes": ["The relaxed crystal is itself among the listed phases, one from OQMD.", "No lower state came from starting with parallel or opposed spins. The first, coarse run had moments, which died in the relaxation."]}, "run_times": {"relaxation_and_ground_state": ["The learned potential PET-MAD, first guess at the structure, which DFT may not use (4 atoms): 13 s on 4 vCPUs (Intel Xeon).", "r²SCAN single point, 16 runs: from 4 s (4 atoms, 432 k-points, light settings) to 14 s (8 atoms, 216 k-points, spin-polarised, light settings) on 4 vCPUs (AMD EPYC), summing to 1.9 min.", "r²SCAN relaxation, 3 runs (4 atoms): from 7 s (8×8×8 k-mesh, spin-polarised, 4 steps) to 13 s (8×8×8 k-mesh, spin-polarised, 5 steps) on 4 vCPUs (AMD EPYC), summing to 28 s.", "r²SCAN single point with band energies (4 atoms, 9×9×9 k-mesh, bands at 108 k-points): 6 s on 4 vCPUs (AMD EPYC).", "r²SCAN single point with density of states (4 atoms, 12×12×12 k-mesh): 7 s on 4 vCPUs (AMD EPYC).", "r²SCAN+SOC single point with density of states (4 atoms, 12×12×12 k-mesh): 10 s on 16 vCPUs (AMD EPYC).", "Together these used 14 vCPU-minutes."]}}